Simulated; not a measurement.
{"formula": "Ca6HfO8", "space_group": "Fm-3m", "property": "elastic stiffness", "method": {"name": "r²SCAN, from the stresses under strains of about 1% with the atoms relaxed, at 0 K", "program": "dft", "known_error": "In our tests of r²SCAN on semiconductors and insulators without moments, the bulk modulus was typically 6% from the measured one (167 crystals), and the shear modulus 4%, mostly too high (57)."}, "notes": ["The constants are the independent ones, in Voigt's notation.", "The first three moduli are a polycrystal's, as Hill's means of Reuss's and Voigt's bounds, and they give the sound speeds and the Debye temperature. The hydrostatic bulk modulus is a single crystal's, in the limit of zero pressure. The minimum conductivity is Cahill's estimate of what vibrations alone would carry in the same solid fully disordered, at high temperature, and isn't the crystal's.", "An elastically stable crystal can still have unstable vibrations.", "The values leave out spin–orbit coupling.", "The remaining notes are on the crystal's structure and ground state.", "The gap in r²SCAN is typically 20 to 30% too narrow, by our tests."], "values": {"bulk_modulus_GPa": 109, "shear_modulus_GPa": 74.2, "young_modulus_GPa": 181, "poisson_ratio": 0.22, "elastically_stable": true, "elastic_constants_GPa": {"C11": 206, "C12": 60.6, "C44": 75.1}, "density_g_per_cm3": 4.2, "hydrostatic_bulk_modulus_GPa": 109, "bulk_modulus_bounds_GPa": [109, 109], "shear_modulus_bounds_GPa": [74.2, 74.2], "universal_anisotropy_index": 0.0, "bulk_over_shear_modulus": 1.47, "young_moduli_along_x_y_z_GPa": [179, 179, 179], "linear_compressibilities_along_x_y_z_per_TPa": [3.05, 3.05, 3.05], "longitudinal_sound_speed_km_per_s": 7.04, "transverse_sound_speed_km_per_s": 4.2, "mean_sound_speed_km_per_s": 4.65, "debye_temperature_K": 569, "minimum_lattice_thermal_conductivity_W_per_m_K": 1.5}, "structure": {"cell": {"a": 9.529}, "sites": [["Ca", "24d", 0, 0.25, 0.25], ["Hf", "4a", 0, 0, 0], ["O", "8c", 0.25, 0.25, 0.25], ["O", "24e", 0.2202, 0, 0]], "relaxed_in": "r²SCAN", "starting_structure": "a calculated one from the Materials Project"}, "ground_state": {"method": "r²SCAN", "program": "dft", "energy_above_hull_meV_per_atom": 12, "magnetic_order": "none"}, "run_times": {"this_property": ["r²SCAN relaxation in a fixed cell for the elastic constants, 2 runs (15 atoms, 5×5×5 k-mesh, 3 steps): 8 to 11 s each on 16 vCPUs (AMD EPYC).", "r²SCAN relaxation in a fixed cell for the elastic constants (15 atoms, 5×5×5 k-mesh, 1 step): 11 s on 4 vCPUs (AMD EPYC).", "Together these used 5.8 vCPU-minutes."]}}